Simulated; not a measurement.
{"formula": "LaCe3O4Se3", "space_group": "Amm2", "property": "relaxed structure and formation energy", "method": {"name": "r²SCAN", "program": "dft", "known_error": "On oxides and halides in our tests, it missed measured formation enthalpies by 0.07 eV per atom and volumes by 1% on average. Its competing phases and elements may have used any of our builds. Put on one zero, their energies agreed within 0.13 meV per atom in nine of ten, but about one magnetic run in fifty ended in another state."}, "notes": ["The hull is built from a list of measured and predicted phases of these elements, in the same method. Most of those were relaxed by a learned potential and then loosely by DFT, which in a few left the potential's cell as it was.", "A label such as Ce1 counts that element's sites, in the structure's order.", "The formation energy is relative to double hcp La, fcc Ce, O₂ molecules and trigonal Se.", "Our list of phases has no other structure of this formula, so none was compared.", "r²SCAN leaves the 4f electron of trivalent Ce at the Fermi level, which can make an insulator a metal. A partly filled 4f shell has several states in r²SCAN, and a calculation can end in one that is up to 0.1 eV per atom above the lowest.", "Without a U, r²SCAN can turn an insulating oxide or halide with moments into a metal.", "r²SCAN can give a metal moments that are too large, or that the real one lacks, and can choose the wrong order.", "The moment on Ce is the spin alone, without the orbital moment, which opposes the spin and is usually larger."], "caution": "Some of these results are doubtful; see the notes after them.", "structure": {"cell": {"a": 8.505, "b": 4.062, "c": 13.095}, "sites": [["La", "2a", 0, 0, 0], ["Ce", "2b", 0.5, 0, 0.0197], ["Ce", "4c", 0.2382, 0, 0.6862], ["O", "2a", 0, 0, 0.5893], ["O", "2b", 0.5, 0, 0.6179], ["O", "4c", 0.2465, 0, 0.0909], ["Se", "2a", 0, 0, 0.3106], ["Se", "4c", 0.3524, 0, 0.3591]], "relaxed_in": "r²SCAN", "before_relaxation": {"source": "a calculated one from the Open Quantum Materials Database", "space_group": "Amm2", "cell": {"a": 8.528, "b": 4.09, "c": 13.185}, "sites": [["La", "2a", 0, 0, 0], ["Ce", "2b", 0.5, 0, 0.0159], ["Ce", "4c", 0.2371, 0, 0.6852], ["O", "2a", 0, 0, 0.5854], ["O", "2b", 0.5, 0, 0.6152], ["O", "4c", 0.2429, 0, 0.0887], ["Se", "2a", 0, 0, 0.3111], ["Se", "4c", 0.3509, 0, 0.3572]]}}, "values": {"formation_energy_eV_per_atom": -3.071, "energy_above_hull_meV_per_atom": 44, "cohesive_energy_eV_per_atom": 6.23, "band_gap_eV": 0.0, "states_at_fermi_level_per_eV_per_atom": 0.19, "unenhanced_sommerfeld_coefficient_mJ_per_K2_per_mol_of_atoms": 0.45, "density_g_per_cm3": 6.31, "volume_Å3_per_atom": 20.56, "magnetic_order": "ferrimagnetic", "kind_of_order_is_decided_in_this_method": false, "net_moment_μB_per_formula_unit": 0.98, "dimensions_of_bonding": 3, "is_polar": true, "nearest_neighbours_Å": {"La–O": 2.34, "Ce–O": 2.35, "Se–Se": 2.51}, "neighbours": {"La": "4 O (2 at 2.34 and 2 at 2.41 Å) and 2 Se at 3.21 Å [5 more Se at 4.06 to 4.07 Å]", "Ce1 and Ce2": "4 O at 2.35 to 2.40 Å and 4 Se at 3.18 to 3.30 Å", "O1": "2 La at 2.34 Å and 2 Ce at 2.39 Å", "O2": "4 Ce at 2.40 Å", "O3": "3 Ce (1 at 2.35 and 2 at 2.38 Å) and 1 La at 2.41 Å", "Se1": "2 Se at 3.06 Å, 2 La at 3.21 Å and 4 Ce at 3.30 Å", "Se2": "2 Se at 2.51 and 3.06 Å and 4 Ce (2 at 3.18 and 2 at 3.19 Å)"}, "shortest_distances_of_other_pairs_Å": {"Ce–Ce": 3.72, "La–Ce": 3.76}, "lowest_mixture_of_other_formulas": [{"formula": "Ce4O4Se3", "space_group": "Pbam", "share_of_atoms": 0.75, "formation_energy_eV_per_atom": -3.111, "structure_is_by_analogy": true}, {"formula": "La4O4Se3", "space_group": "Amm2", "share_of_atoms": 0.25, "formation_energy_eV_per_atom": -3.128, "structure_is_from": "the Materials Project"}], "energy_above_that_mixture_meV_per_atom": 44}, "notes_on_the_results": {"notes": ["DFT reaches this structure both by itself and after a learned potential has taken the relaxation's first steps. No distortion of lower symmetry was looked for, except any that an order of spins or orbitals brings, so the crystal may be unstable against one.", "The states at the Fermi level are averaged over about 0.1 eV. Its bands overlap so little that this average may be what gives it most of them, so they and the Sommerfeld coefficient are only rough.", "Through its 4 O and 2 Se, La shares edges with 2 La and 6 Ce, and corners with 6 Ce. Through its 4 O and 4 Se, Ce1 shares faces with 2 Ce, edges with 6 Ce, and corners with 2 La and 4 Ce. Through its 4 O and 4 Se, Ce2 shares faces with 3 Ce, edges with 3 La and 3 Ce, and corners with 2 La and 5 Ce.", "The Ce₄O₄Se₃ in the mixture lies 59 meV per atom below a measured form, which is in space group Amm2 (COD 4305044).", "The magnetic order is undecided, since the lowest states are too close to rank with confidence.", "In its magnetic order, a distortion shifts atoms by up to 0.02 Å, which is averaged out in the structure that is given.", "Any gap is under 0.05 eV, as the valence and conduction bands touch or nearly do."]}, "run_times": {"relaxation_and_ground_state": ["The learned potential PET-MAD, first guess at the structure, which DFT may not use (11 atoms): 16 s on 4 vCPUs (AMD EPYC).", "r²SCAN single point, 2 runs (11 atoms): 23 s (144 k-points, light settings) and 24 s (48 k-points, spin-polarised) on 4 vCPUs (Intel Xeon).", "r²SCAN single point (22 atoms, 96 k-points, spin-polarised, light settings): 2.4 min on 16 vCPUs (Intel Xeon).", "r²SCAN relaxation, 7 runs (spin-polarised): from 7.5 min (11 atoms, 162 k-points, 8 steps) to 2.6 h (22 atoms, 84 k-points, 23 steps) on 16 vCPUs (Intel Xeon), summing to 4.7 h.", "r²SCAN single point, 6 runs (11 atoms, spin-polarised): from 2.1 min (144 k-points, light settings) to 6.3 min (48 k-points) on 4 vCPUs (Intel Xeon), summing to 21 min.", "r²SCAN single point, 16 runs (spin-polarised): from 78 s (11 atoms, 144 k-points, light settings) to 34 min (22 atoms, 72 k-points, light settings) on 16 vCPUs, summing to 2.4 h.", "r²SCAN relaxation, with its SCF unconverged, 4 runs (spin-polarised): from 2.0 min (11 atoms, 80 k-points) to 8.8 min (22 atoms, 84 k-points) on 16 vCPUs (Intel Xeon), summing to 21 min.", "r²SCAN single point, with its SCF unconverged (22 atoms, 72 k-points, spin-polarised, light settings): 3.2 min on 16 vCPUs (Intel Xeon).", "r²SCAN single point with band energies, 5 runs (11 atoms, 384 k-points, spin-polarised): from 4.3 min (bands at 39 k-points) to 10 min (bands at 43 k-points) on 16 vCPUs, summing to 32 min.", "Together these used 131 vCPU-hours."]}}